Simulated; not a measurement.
{"formula": "Zr3Ru2IrGa3", "space_group": "P-62m", "property": "orbital make-up of the electronic states", "method": {"name": "r²SCAN, with Löwdin's projections of the states", "program": "our DFT code", "known_error": "In our tests on 61 crystals, our DFT code and VASP agreed within 0.05 eV on a centre and 1 point on a share nine times in ten, but another choice of orbitals often changes a share by 10 to 60% of itself, and typically moves a centre by 0.1 eV, or by 0.3 for an early metal's d and 0.7 for a metal's p."}, "notes": ["Our DFT code projects the states on free atoms' orbitals, made orthogonal by Löwdin's method, and our own script averages over energy, so counts and shares are approximate.", "A shell's centre is the mean energy of the middle 80% of its filled states, over all its element's atoms, and its marks are the means around their 10% and 90% points. Its count includes its share of the bonds, so a formally empty shell has one too.", "Energies are from the Fermi level, and states are counted down to −12 eV, or −17 for Zr 4d, Ga 4s and Ga 4p. A shell may have gaps between its marks, so its centre is a mean and needn't be a level. Weight in a distant band can pull a mark far out, and the centre too.", "Densities of states are of both spins, and are converged to about 5%, except beside narrow peaks and in dips. Those at the Fermi level are averaged over about 0.1 eV, so beside a steep edge they take in its tail.", "The rest of the states lies in shells that aren't named, such as most elements' outer s, or in no orbital, as between the atoms. Most metals' empty p shells aren't projected on, so their neighbours' counts and shares take in part of that weight.", "These states are calculated without spin–orbit coupling, which would split Ir 5d."], "structure": {"cell": {"a": 7.203, "c": 3.396}, "sites": [["Zr", "3f", 0.3989, 0, 0], ["Ru", "2d", "1/3", "2/3", 0.5], ["Ir", "1a", 0, 0, 0], ["Ga", "3g", 0.7316, 0, 0.5]], "relaxed_in": "r²SCAN", "starting_structure": "a calculated one from the Open Quantum Materials Database"}, "values": {"filled_shells": {"Zr 4d": {"electrons_per_atom": 2.9, "centre_eV": -2.36, "lower_mark_eV": -5.3, "upper_mark_eV": -0.4}, "Ru 4d": {"electrons_per_atom": 7.4, "centre_eV": -2.33, "lower_mark_eV": -3.8, "upper_mark_eV": -1.0}, "Ir 5d": {"electrons_per_atom": 8.0, "centre_eV": -2.92, "lower_mark_eV": -5.0, "upper_mark_eV": -1.2}, "Ga 4s": {"electrons_per_atom": 1.1, "centre_eV": -6.95, "lower_mark_eV": -8.8, "upper_mark_eV": -2.6}, "Ga 4p": {"electrons_per_atom": 2.2, "centre_eV": -3.03, "lower_mark_eV": -6.0, "upper_mark_eV": -0.4}}, "states_at_the_fermi_level_per_eV_per_atom": 0.62, "mean_states_per_eV_per_atom_in_ranges_from_the_fermi_level": {"−1.5 to 0 eV": 0.71, "−0.3 to 0 eV": 0.67, "0 to 0.3 eV": 0.52, "0 to 1.5 eV": 0.37}, "shares_at_the_fermi_level_percent": {"Zr 4d": 36, "Ga 4p": 23, "Ru 4d": 23, "Ir 5d": 10, "Ga 4s": 1, "the rest": 7}, "states_at_the_fermi_level_per_eV_per_atom_of_its_element": {"Zr 4d": 0.67, "Ru 4d": 0.63, "Ir 5d": 0.56, "Ga 4s": 0.027, "Ga 4p": 0.43}}, "ground_state": {"method": "r²SCAN", "program": "our DFT code", "energy_above_hull_meV_per_atom": 64, "magnetic_order": "none"}, "notes_on_the_results": {"notes": ["Within 1.5 eV of the Fermi level the density of states, per eV and atom and averaged over about 0.1 eV, is highest (1.14) at −1.40 eV. Within 1.5 eV of the Fermi level it is lowest (0.21) at +1.45 eV."]}, "run_times": {"this_property": ["Our DFT code, r²SCAN single point with density of states (9 atoms, 396 k-points, 2,299-point k-mesh for the density of states): 25 s on 16 vCPUs (AMD EPYC)."]}}